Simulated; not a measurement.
{"formula": "Fe3Rh4Sn", "space_group": "P4/mmm", "property": "plasma frequency and Fermi velocity", "method": {"name": "r²SCAN", "program": "The DFT code and BoltzTraP2 26.3.1", "known_error": "In our tests on 28 metals, its plasma frequencies missed the measured ones by 13% in the median and were mostly too high, most of all in the magnets Fe and FeSn, at 1.7 and 2.6 times the measured."}, "notes": ["BoltzTraP2 interpolated the bands from 312 irreducible k-points. The sums over the Fermi surface are at 300 K, without spin–orbit coupling. The plasma frequency is Drude's, unscreened. All electrons are taken to have one mean free path λ, which isn't calculated. Correlations that make electrons heavier are left out.", "These are the figures of the magnetic order that is given, and can change much with that order.", "The remaining notes are on the crystal's structure and ground state.", "r²SCAN puts the magnetic metals Cr, Fe and Co too low in energy beside many of their compounds, so one that has been made can seem unstable, most of all where that element is among its competing phases.", "r²SCAN can give a metal moments that are too large, or that the real one lacks, and can choose the wrong order."], "structure": {"cell": {"a": 4.113, "c": 6.656}, "sites": [["Fe", "1a", 0, 0, 0], ["Fe", "1b", 0, 0, 0.5], ["Fe", "1c", 0.5, 0.5, 0], ["Rh", "4i", 0, 0.5, 0.2381], ["Sn", "1d", 0.5, 0.5, 0.5]], "relaxed_in": "r²SCAN", "starting_structure": "a calculated one from the Alexandria database"}, "values": {"plasma_frequency_eV": 3.25, "rms_fermi_velocity_1e5_m_per_s": 4.02, "resistivity_times_mean_free_path_1e-16_ohm_m2": 20.1, "lowest_plasma_frequency_eV": 2.31, "highest_plasma_frequency_eV": 4.59, "resistivity_times_mean_free_path_along_best_axis_1e-16_ohm_m2": 10.3, "resistivity_times_mean_free_path_along_worst_axis_1e-16_ohm_m2": 37.9, "spin_polarisation_of_current_percent": -26}, "ground_state": {"method": "r²SCAN", "program": "dft", "energy_above_hull_meV_per_atom": 34, "magnetic_order": "ferrimagnetic"}, "notes_on_the_results": {"notes": ["The plasma frequency is 2.31 eV in the ab plane and 4.59 along c, with a root mean square of 3.25.", "The resistivity times λ is 37.9 × 10⁻¹⁶ Ω m² in the ab plane and 10.3 along c, with a harmonic mean of 20.1.", "The mean plasma frequency is 1.98 eV for the majority spin and 2.58 eV for the minority spin, which add in squares. In these sums the two spins have 0.10 and 0.25 states per eV and atom, with root-mean-square velocities of 4.55 and 3.79 × 10⁵ m/s. With one relaxation time, the current's spin polarisation is 26%, in favour of the minority spin.", "The remaining notes are on the crystal's structure and ground state.", "The crystal's relaxation began in space group Pmma with 16 atoms in the primitive cell, and ended within 0.03 Å of the higher symmetry of space group P4/mmm."]}, "run_times": {"this_property": ["r²SCAN single point with band energies, 3 runs (8 atoms, 720 k-points, spin-polarised): from 15 s (bands at 312 k-points) to 44 s (bands at 320 k-points) on 16 vCPUs, summing to 79 s.", "BoltzTraP2, band interpolation and Boltzmann transport, 2 runs (8 atoms): 6 s (12 bands, 123 irreducible k-points) and 6 s (13 bands, 312 irreducible k-points) on 4 vCPUs (AMD EPYC).", "Together these used 22 vCPU-minutes."]}}